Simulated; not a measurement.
{"formula": "PuRh2Si2", "space_group": "I4/mmm", "property": "Bader charges", "method": {"name": "r²SCAN, with Bader's analysis of the density", "program": "our DFT code", "known_error": "In our tests on over 100 crystals, our DFT code's and VASP's mean charges of an element differed by 0.01 e in the median, and by about 0.3 e at most, in perchlorates, where our DFT code's match a calculation with all the electrons."}, "notes": ["A Bader charge is not an oxidation state: in a salt it's usually smaller, and in an alloy it also counts how the atoms share the space.", "Our own script averages the atoms' charges, and gives any maximum of the density on a bond between two like atoms of a non-metal or metalloid to those atoms.", "Electrons between the atoms, as in an electride, count as an atom's unless the density has a maximum there.", "The values leave out spin–orbit coupling.", "The remaining notes are on the crystal's structure and ground state.", "A partly filled 5f shell has several states in r²SCAN, and a calculation can end in one that is up to 0.1 eV per atom above the lowest, with another gap and another ranking of the magnetic orders. In our tests, r²SCAN's volumes for metals with moments on plutonium ran from 6% too small to 10% too large.", "The ground state's moments on plutonium are the spins alone, without the orbital moments that spin–orbit coupling brings. The real moments on plutonium, and their order, may be quite different, and in many such metals they vanish.", "DFT can miss strong correlation in the 5f bands of plutonium, so the real states at the Fermi level may be quite different.", "r²SCAN can give a metal moments that are too large, or that the real one lacks, and can choose the wrong order."], "values": {"mean_charges_e": {"Pu": 1.46, "Rh": -0.96, "Si": 0.23}, "mean_basin_volumes_Å3": {"Pu": 19.6, "Rh": 18.0, "Si": 13.7}}, "structure": {"cell": {"a": 4.041, "c": 10.152}, "sites": [["Pu", "2a", 0, 0, 0], ["Rh", "4d", 0, 0.5, 0.25], ["Si", "4e", 0, 0, 0.3762]], "relaxed_in": "r²SCAN", "starting_structure": "a calculated one from the Materials Project"}, "ground_state": {"method": "r²SCAN", "program": "our DFT code", "energy_above_hull_meV_per_atom": 0, "magnetic_order": "antiferromagnetic"}, "run_times": {"this_property": ["Our DFT code, r²SCAN single point with Bader charges (10 atoms, 576 k-points, spin-polarised): 28 s on 16 vCPUs (AMD EPYC)."]}}